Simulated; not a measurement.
{"formula": "C10H14Cl2MnN2O2", "space_group": "P-1", "property": "electric field gradients and quadrupole couplings", "method": {"name": "r²SCAN+rVV10", "program": "dft", "known_error": "In our tests on 74 crystals, none a known magnet or with a U, 83 quadrupole couplings lay typically 10% from the measured ones, but small ones can be far off, and in four salts with nearly degenerate d orbitals Fe's Mössbauer splittings were mostly 1.6 to 3 times too large."}, "notes": ["The gradients are for atoms at rest. Vzz is the tensor's principal value of largest size. A coupling is the size of eQVzz/h, for the isotope's tabulated quadrupole moment Q (Stone, IAEA, INDC(NDS)-0833, 2021). A site's number counts its element's sites in the structure's order.", "The gradients are those of the magnetic state, whose order, uneven filling of the orbitals or slight distortion can give a site a gradient or an asymmetry that the structure's symmetry forbids. Where it makes a site's atoms differ, the largest is given. An NQR line leaves out the hyperfine field of that order, which would split it.", "Our tests had no ²H, and no ¹⁴N in a molecule. Where water or a CH₃, NH₃ or NH₄ group turns, a measured coupling is an average, and can be far smaller.", "The remaining notes are on the crystal's structure and ground state.", "Without a U, the gap in r²SCAN+rVV10 of a compound with moments on an open d shell can be several times too narrow.", "r²SCAN+rVV10 can choose the wrong magnetic order, or give one to a crystal that really has none."], "caution": "Some of these results are doubtful; see the notes after them.", "structure": {"cell": {"a": 6.147, "b": 6.544, "c": 8.542, "alpha": 108.33, "beta": 103.84, "gamma": 97.42}, "sites": [["N", "2i", 0.0299, 0.1507, 0.2786], ["H", "2i", 0.092, 0.3886, 0.7664], ["H", "2i", 0.2611, 0.4135, 0.05], ["H", "2i", 0.2922, 0.7876, 0.4493], ["H", "2i", 0.3201, 0.931, 0.7619], ["H", "2i", 0.3816, 0.2418, 0.3434], ["H", "2i", 0.4279, 0.2552, 0.0112], ["H", "2i", 0.4386, 0.4014, 0.6611], ["Mn", "1a", 0, 0, 0], ["C", "2i", 0.0754, 0.3213, 0.6298], ["C", "2i", 0.139, 0.7741, 0.4904], ["C", "2i", 0.1546, 0.8558, 0.6644], ["C", "2i", 0.2375, 0.2411, 0.3955], ["C", "2i", 0.2677, 0.3292, 0.5712], ["O", "2i", 0.2893, 0.2692, 0.0479], ["Cl", "2i", 0.2758, 0.7614, 0.0745]], "relaxed_in": "r²SCAN+rVV10", "starting_structure": "a measured one from the Crystallography Open Database"}, "values": {"sites": {"N": {"Vzz_1e21_V_per_m2": -7.34, "asymmetry": 0.19, "isotope": "14N", "quadrupole_coupling_size_MHz": 3.63, "highest_NQR_line_MHz": 2.89}, "H1": {"Vzz_1e21_V_per_m2": 2.81, "asymmetry": 0.04, "isotope": "2H", "quadrupole_coupling_size_MHz": 0.194, "highest_NQR_line_MHz": 0.148}, "H2": {"Vzz_1e21_V_per_m2": 3.66, "asymmetry": 0.12, "isotope": "2H", "quadrupole_coupling_size_MHz": 0.253, "highest_NQR_line_MHz": 0.197}, "H3": {"Vzz_1e21_V_per_m2": 2.88, "asymmetry": 0.05, "isotope": "2H", "quadrupole_coupling_size_MHz": 0.199, "highest_NQR_line_MHz": 0.152}, "H4": {"Vzz_1e21_V_per_m2": 2.73, "asymmetry": 0.09, "isotope": "2H", "quadrupole_coupling_size_MHz": 0.189, "highest_NQR_line_MHz": 0.146}, "H5": {"Vzz_1e21_V_per_m2": 2.83, "asymmetry": 0.08, "isotope": "2H", "quadrupole_coupling_size_MHz": 0.195, "highest_NQR_line_MHz": 0.15}, "H6": {"Vzz_1e21_V_per_m2": 3.48, "asymmetry": 0.14, "isotope": "2H", "quadrupole_coupling_size_MHz": 0.24, "highest_NQR_line_MHz": 0.188}, "H7": {"Vzz_1e21_V_per_m2": 2.85, "asymmetry": 0.07, "isotope": "2H", "quadrupole_coupling_size_MHz": 0.197, "highest_NQR_line_MHz": 0.151}, "Mn": {"Vzz_1e21_V_per_m2": -4.83, "asymmetry": 0.59, "isotope": "55Mn", "quadrupole_coupling_size_MHz": 38.5, "highest_NQR_line_MHz": 10.9}, "C1": {"Vzz_1e21_V_per_m2": 4.08, "asymmetry": 0.02}, "C2": {"Vzz_1e21_V_per_m2": 2.99, "asymmetry": 0.11}, "C3": {"Vzz_1e21_V_per_m2": 3.1, "asymmetry": 0.75}, "C4": {"Vzz_1e21_V_per_m2": 2.92, "asymmetry": 0.82}, "C5": {"Vzz_1e21_V_per_m2": 2.97, "asymmetry": 0.07}, "O": {"Vzz_1e21_V_per_m2": -14.5, "asymmetry": 0.69, "isotope": "17O", "quadrupole_coupling_size_MHz": 8.98, "highest_NQR_line_MHz": 2.5}, "Cl": {"Vzz_1e21_V_per_m2": 5.12, "asymmetry": 0.74, "Vzz_axis": "at 57° to the line to its nearest atom, an H", "isotope": "35Cl", "quadrupole_coupling_size_MHz": 10.1, "highest_NQR_line_MHz": 5.5}}}, "ground_state": {"method": "r²SCAN+rVV10", "program": "dft", "energy_above_hull_meV_per_atom": 165, "magnetic_order": "antiferromagnetic"}, "notes_on_the_results": {"notes": ["By Löwdin's projections, Cl's p orbital along the axis of Vzz holds 1.84 electrons, and the two across it 1.92 each on average. These counts move charge from anions to cations, so they compare only between sites with like neighbours, and to about 0.03 electron. In our tests an imbalance of under 0.2 electron followed the gradient poorly.", "Where the asymmetry is near 1, Vzz's sign and axis say little."]}, "run_times": {"this_property": ["r²SCAN+rVV10 single point with electric field gradients (62 atoms, 72 k-points, spin-polarised): 40 s on 16 vCPUs (AMD EPYC).", "r²SCAN+rVV10 single point (62 atoms, 72 k-points, spin-polarised): 44 s on 16 vCPUs (AMD EPYC).", "Together these used 22 vCPU-minutes."]}}